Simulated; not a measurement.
{"series": "CH3CH2CH2CH2*, on the clean faces of conductors", "what_changes": "the face", "about": "These values are gathered from the members' own records, and the series may have further members that aren't given here. A pair of members is compared in the methods that have both. The methods disagree on it if two put it in opposite orders, each by more than any stated margin, and it's otherwise too close to tell if one is within that margin. Signs are counted likewise. A percentage is null where the mean size is within the margin. Agreement between methods doesn't show that they're right.", "quantities": [{"quantity": "the energy of 4 CH4(g) → CH3CH2CH2CH2* + 3.5 H2(g), in eV", "methods_and_checks": ["Plane-wave PAW DFT. rev-vdW-DF2 made the structures and vibrations, from starts that learned potentials proposed, and r²SCAN+rVV10, optB88-vdW and RPBE are single points on those structures. optB88-vdW is close kin to rev-vdW-DF2, so their agreement shows little, and RPBE has no dispersion, so it binds large fragments too weakly. A star marks what is adsorbed. Each fragment is alone in its cell on a clean face, where a film that grows is crowded and rough. Energies are electronic, with no zero-point energy unless they say so. Against 9 binding energies of H, O and small molecules on Ru, Rh and Ir, derived from measurements, the mean absolute error was 0.33 eV (29% of the mean size) in rev-vdW-DF2, 0.49 (43%) in r²SCAN+rVV10, 0.33 (29%) in optB88-vdW and 0.29 (25%) in RPBE. In rev-vdW-DF2, all of them were too strong. RPBE's error is mostly that of NH₃ and two alkanes, which it binds too weakly or not at all. In rev-vdW-DF2, 7 differences between them of over 0.2 eV (0.61 on average) were 25% off, and 100% had the right sign. So rev-vdW-DF2 missed our pass mark (0.2 eV and 25%, with differences under 50% off and 85% right in sign). Trends between faces are barely tested. No measured case had a halogen, a precursor or a large ligand, or was on Mo or a compound."], "members": [{"member": "Al₃Sc(111)", "rev-vdW-DF2": 2.02, "r²SCAN+rVV10": 2.27, "optB88-vdW": 2.0, "RPBE": 3.24}, {"member": "Al₃Ti(110)", "rev-vdW-DF2": 2.3, "r²SCAN+rVV10": 2.65, "optB88-vdW": 2.2, "RPBE": 3.37}, {"member": "C49-TiSi₂(021)", "rev-vdW-DF2": 1.51, "r²SCAN+rVV10": 1.69, "optB88-vdW": 1.48, "RPBE": 2.83}, {"member": "C54-TiSi₂(111)", "rev-vdW-DF2": 1.99, "r²SCAN+rVV10": 2.24, "optB88-vdW": 1.97, "RPBE": 3.14}, {"member": "C54-TiSi₂(131)", "rev-vdW-DF2": 1.63, "r²SCAN+rVV10": 1.84, "optB88-vdW": 1.6, "RPBE": 3.0}, {"member": "Co(0001)", "rev-vdW-DF2": 2.02, "r²SCAN+rVV10": 2.07, "optB88-vdW": 2.09, "RPBE": 3.6}, {"member": "CoSi(100)", "rev-vdW-DF2": 1.69, "r²SCAN+rVV10": 1.81, "optB88-vdW": 1.67, "RPBE": 3.12}, {"member": "CoSi₂(110)", "rev-vdW-DF2": 1.8, "r²SCAN+rVV10": 2.0, "optB88-vdW": 1.71, "RPBE": 3.06}, {"member": "CoSi₂(111)", "rev-vdW-DF2": 1.9, "r²SCAN+rVV10": 2.07, "optB88-vdW": 1.85, "RPBE": 2.94}, {"member": "CsCl-type RuSi(110)", "rev-vdW-DF2": 2.24, "r²SCAN+rVV10": 2.5, "optB88-vdW": 2.21, "RPBE": 3.61}, {"member": "HfSi(210)", "rev-vdW-DF2": 2.16, "r²SCAN+rVV10": 2.4, "optB88-vdW": 2.13, "RPBE": 3.57}, {"member": "Ir(100)", "rev-vdW-DF2": 1.65, "r²SCAN+rVV10": 1.74, "optB88-vdW": 1.61, "RPBE": 3.1}, {"member": "Ir(111)", "rev-vdW-DF2": 1.8, "r²SCAN+rVV10": 1.9, "optB88-vdW": 1.76, "RPBE": 3.31}, {"member": "Ir(211)", "rev-vdW-DF2": 1.39, "r²SCAN+rVV10": 1.42, "optB88-vdW": 1.39, "RPBE": 2.75}, {"member": "IrAl(110)", "rev-vdW-DF2": 2.03, "r²SCAN+rVV10": 2.22, "optB88-vdW": 2.02, "RPBE": 3.36}, {"member": "Mo(110)", "rev-vdW-DF2": 1.42, "r²SCAN+rVV10": 1.54, "optB88-vdW": 1.49, "RPBE": 2.91}, {"member": "Mo₃Si(110)", "rev-vdW-DF2": 1.76, "r²SCAN+rVV10": 2.01, "optB88-vdW": 1.71, "RPBE": 3.0}, {"member": "NbSi₂(10-12)", "rev-vdW-DF2": 1.66, "r²SCAN+rVV10": 1.84, "optB88-vdW": 1.65, "RPBE": 2.81}, {"member": "NiAl(110)", "rev-vdW-DF2": 2.64, "r²SCAN+rVV10": 2.86, "optB88-vdW": 2.59, "RPBE": 3.94}, {"member": "NiSi(010)", "rev-vdW-DF2": 1.43, "r²SCAN+rVV10": 1.53, "optB88-vdW": 1.39, "RPBE": 2.71}, {"member": "NiSi(111)", "rev-vdW-DF2": 1.28, "r²SCAN+rVV10": 1.43, "optB88-vdW": 1.22, "RPBE": 2.48}, {"member": "Ni₂Al₃(10-11)", "rev-vdW-DF2": 1.61, "r²SCAN+rVV10": 1.87, "optB88-vdW": 1.52, "RPBE": 2.72}, {"member": "Pt(111)", "rev-vdW-DF2": 1.75, "r²SCAN+rVV10": 1.84, "optB88-vdW": 1.68, "RPBE": 3.19}, {"member": "Rh(100)", "rev-vdW-DF2": 1.88, "r²SCAN+rVV10": 1.97, "optB88-vdW": 1.84, "RPBE": 3.39}, {"member": "Rh(111)", "rev-vdW-DF2": 1.97, "r²SCAN+rVV10": 2.06, "optB88-vdW": 1.91, "RPBE": 3.51}, {"member": "Rh(211)", "rev-vdW-DF2": 1.64, "r²SCAN+rVV10": 1.72, "optB88-vdW": 1.61, "RPBE": 3.05}, {"member": "RhAl(110)", "rev-vdW-DF2": 2.25, "r²SCAN+rVV10": 2.48, "optB88-vdW": 2.22, "RPBE": 3.56}, {"member": "Ru(0001)", "rev-vdW-DF2": 1.8, "r²SCAN+rVV10": 1.88, "optB88-vdW": 1.85, "RPBE": 3.42}, {"member": "Ru(10-11)", "rev-vdW-DF2": 1.55, "r²SCAN+rVV10": 1.6, "optB88-vdW": 1.65, "RPBE": 3.13}, {"member": "Ru(10-15)", "rev-vdW-DF2": 1.47, "r²SCAN+rVV10": 1.54, "optB88-vdW": 1.51, "RPBE": 2.91}, {"member": "RuAl(100)", "rev-vdW-DF2": 1.87, "r²SCAN+rVV10": 2.26, "optB88-vdW": 1.76, "RPBE": 2.95}, {"member": "RuAl(110)", "rev-vdW-DF2": 1.82, "r²SCAN+rVV10": 1.92, "optB88-vdW": 1.92, "RPBE": 3.27}, {"member": "ScSi(010)", "rev-vdW-DF2": 1.76, "r²SCAN+rVV10": 2.0, "optB88-vdW": 1.69, "RPBE": 2.9}, {"member": "TiN(100)", "rev-vdW-DF2": 2.36, "r²SCAN+rVV10": 2.42, "optB88-vdW": 2.19, "RPBE": 3.64}, {"member": "TiSi(210)", "rev-vdW-DF2": 2.11, "r²SCAN+rVV10": 2.39, "optB88-vdW": 2.07, "RPBE": 3.44}, {"member": "W(110)", "rev-vdW-DF2": 1.4, "r²SCAN+rVV10": 1.42, "optB88-vdW": 1.5, "RPBE": 2.87}, {"member": "ZrSi₂(021)", "rev-vdW-DF2": 1.38, "r²SCAN+rVV10": 1.56, "optB88-vdW": 1.35, "RPBE": 2.72}, {"member": "hexagonal MoSi₂(10-11)", "rev-vdW-DF2": 1.7, "r²SCAN+rVV10": 1.89, "optB88-vdW": 1.66, "RPBE": 2.88}, {"member": "tetragonal MoSi₂(110)", "rev-vdW-DF2": 1.92, "r²SCAN+rVV10": 2.22, "optB88-vdW": 1.82, "RPBE": 3.25}, {"member": "tetragonal WSi₂(112)", "rev-vdW-DF2": 1.26, "r²SCAN+rVV10": 1.44, "optB88-vdW": 1.19, "RPBE": 2.43}, {"member": "γ-TiAl(110)", "rev-vdW-DF2": 2.39, "r²SCAN+rVV10": 2.74, "optB88-vdW": 2.29, "RPBE": 3.4}, {"member": "η₂-CuAl(001)", "rev-vdW-DF2": 1.74, "r²SCAN+rVV10": 2.05, "optB88-vdW": 1.63, "RPBE": 2.79}, {"member": "θ-CuAl₂(001)", "rev-vdW-DF2": 1.99, "r²SCAN+rVV10": 2.32, "optB88-vdW": 1.88, "RPBE": 3.04}, {"member": "θ-CuAl₂(101)", "rev-vdW-DF2": 2.05, "r²SCAN+rVV10": 2.23, "optB88-vdW": 1.97, "RPBE": 3.16}], "agreement": {"margin": 0.05, "all methods but RPBE": {"on_each_member's_sign": {"agree": 44, "disagree": 0}, "on_each_pair's_order": {"agree": 754, "disagree": 40, "too_close_to_tell": 152}}, "all methods": {"on_each_member's_sign": {"agree": 44, "disagree": 0}, "on_each_pair's_order": {"agree": 644, "disagree": 149, "too_close_to_tell": 153}}, "r²SCAN+rVV10 against rev-vdW-DF2": {"on_each_member's_sign": {"agree": 44, "disagree": 0}, "on_each_pair's_order": {"agree": 803, "disagree": 14, "too_close_to_tell": 129}, "mean_difference": 0.179, "mean_absolute_difference_as_percent_of_the_mean_size": 9.8, "mean_absolute_difference_in_changes_between_members_as_percent_of_their_mean_size": 30.4}, "optB88-vdW against rev-vdW-DF2": {"on_each_member's_sign": {"agree": 44, "disagree": 0}, "on_each_pair's_order": {"agree": 806, "disagree": 5, "too_close_to_tell": 135}, "mean_difference": -0.035, "mean_absolute_difference_as_percent_of_the_mean_size": 3.3, "mean_absolute_difference_in_changes_between_members_as_percent_of_their_mean_size": 18.0}, "RPBE against rev-vdW-DF2": {"on_each_member's_sign": {"agree": 44, "disagree": 0}, "on_each_pair's_order": {"agree": 704, "disagree": 90, "too_close_to_tell": 152}, "mean_difference": 1.31, "mean_absolute_difference_as_percent_of_the_mean_size": 71.9, "mean_absolute_difference_in_changes_between_members_as_percent_of_their_mean_size": 53.1}}}]}